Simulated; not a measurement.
{"formula": "In3(BF4)F2", "space_group": "Cmcm", "property": "Seebeck coefficient against doping and temperature", "of": {"carriers": "electrons"}, "method": {"name": "Boltzmann equation at a constant relaxation time, on HSE06's bands with spin–orbit coupling, as our own script fitted them to its levels and r²SCAN's", "program": "The DFT code and BoltzTraP2 26.3.1", "known_error": "In our only tests with gaps over 1 eV in r²SCAN, on three oxides and TiCoSb, whose gaps reach 2.2 eV, it fell short of all 14 measured coefficients, typically by a third."}, "notes": ["BoltzTraP2 interpolated the bands from 321 k-points that symmetry leaves distinct, and misses further points near the edges by about 2 meV.", "Each mass is that of one parabolic band with as many electrons and the same conductivity or Seebeck coefficient.", "The values without an axis are for grains of all orientations side by side.", "While one sign of carrier conducts, the coefficient depends on how the relaxation time changes with energy, and not on its length. The second set of values has scattering in proportion to the density of states, which in doped crystals missed measurements by more, nearly always falling short, and sometimes had the wrong sign.", "The highest power factor is sought among the dopings of 10¹⁷ to 10²¹ per cm³ that give the coefficient the carriers' own sign, and leave the Fermi level within 0.5 eV of the gap.", "Doping only moves the Fermi level in the static crystal's bands, which is crude at 10²¹ per cm³. Phonon drag and polarons are left out, and whether the crystal can be so doped or so heated isn't calculated.", "The remaining notes are on the crystal's structure and ground state.", "The gap of a halide in r²SCAN+rVV10 is typically 25 to 35% too narrow, by our tests."], "values": {"net_doping_per_cm3": [1e+18, 1e+19, 1e+20, 1e+21], "seebeck_coefficient_microvolt_per_K": {"300 K": [-545, -348, -163, -46], "600 K": [-636, -438, -245, -90], "900 K": [-689, -491, -295, -121]}, "seebeck_coefficient_with_scattering_by_density_of_states_microvolt_per_K": {"300 K": [-498, -302, -124, -8], "600 K": [-582, -385, -193, -42], "900 K": [-632, -434, -239, -74]}, "seebeck_coefficient_by_axis_microvolt_per_K": {"a": {"300 K": [-545, -348, -164, -55], "600 K": [-642, -444, -252, -101], "900 K": [-699, -501, -306, -131]}, "b": {"300 K": [-559, -362, -173, -21], "600 K": [-632, -434, -237, -52], "900 K": [-667, -469, -271, -78]}, "c": {"300 K": [-542, -345, -159, -38], "600 K": [-627, -429, -236, -80], "900 K": [-678, -480, -285, -112]}}, "conductivity_over_relaxation_time_1e18_per_ohm_m_s": {"300 K": [0.038, 0.38, 3.7, 31], "600 K": [0.035, 0.35, 3.5, 30], "900 K": [0.032, 0.32, 3.2, 28]}, "conductivity_over_relaxation_time_by_axis_1e18_per_ohm_m_s": {"a": {"300 K": [0.058, 0.58, 5.7, 53], "600 K": [0.056, 0.56, 5.5, 52], "900 K": [0.054, 0.54, 5.3, 50]}, "b": {"300 K": [0.01, 0.1, 1.1, 8.5], "600 K": [0.01, 0.1, 1.0, 7.3], "900 K": [0.0087, 0.087, 0.85, 6.1]}, "c": {"300 K": [0.044, 0.44, 4.3, 32], "600 K": [0.04, 0.39, 3.8, 30], "900 K": [0.035, 0.35, 3.4, 27]}}, "fermi_level_above_the_conduction_band_bottom_eV": {"300 K": [-0.1, -0.04, 0.04, 0.22], "600 K": [-0.26, -0.14, -0.01, 0.2], "900 K": [-0.44, -0.26, -0.07, 0.18]}, "conductivity_mass_in_electron_masses": {"300 K": [0.75, 0.75, 0.77, 0.9], "600 K": [0.8, 0.8, 0.81, 0.95], "900 K": [0.87, 0.87, 0.89, 1.0]}, "seebeck_mass_in_electron_masses": {"300 K": [1.5, 1.5, 1.5, 1.6], "600 K": [1.5, 1.5, 1.5, 1.6], "900 K": [1.5, 1.5, 1.5, 1.5]}, "highest_power_factor_over_relaxation_time_1e10_W_per_m_K2_s": {"300 K": 10, "600 K": 26, "900 K": 43}, "doping_at_that_power_factor_per_cm3": {"300 K": 2e+20, "600 K": 4e+20, "900 K": 6e+20}, "seebeck_coefficient_at_that_power_factor_microvolt_per_K": {"300 K": -132, "600 K": -142, "900 K": -155}, "gap_of_these_bands_eV": 2.55}, "structure": {"cell": {"a": 8.634, "b": 15.409, "c": 5.598}, "sites": [["In", "4c", 0, 0.0933, 0.25], ["In", "8g", 0.2529, 0.8801, 0.25], ["B", "4c", 0, 0.6374, 0.25], ["F", "8e", 0.1577, 0, 0], ["F", "8f", 0, 0.4159, 0.5444], ["F", "8g", 0.1334, 0.688, 0.25]], "relaxed_in": "r²SCAN+rVV10", "starting_structure": "a calculated one from the Alexandria database"}, "ground_state": {"method": "r²SCAN+rVV10", "program": "dft", "energy_above_hull_meV_per_atom": 74, "magnetic_order": "none"}, "notes_on_the_results": {"notes": ["The bands are r²SCAN's, corrected by a fit to HSE06's own levels at 36 k-points. Near the edges the fit misses a point that is left out of it by about 2 meV, on average.", "The bands have a gap of 2.55 eV, against a gap of 2.19 eV in r²SCAN with spin–orbit coupling.", "Within 0.3 eV of their bottom, the conduction bands have minima at a point near k = (0, 0, 0.28) (2 valleys). Here k is in the reciprocal axes of the conventional cell. Valleys with a barrier of under 15 meV between them count as one."]}, "run_times": {"this_property": ["r²SCAN single point, 2 runs (20 atoms): 10 s (24 k-points) and 23 s (120 k-points) on 4 vCPUs (AMD EPYC).", "r²SCAN single point with band energies, 2 runs (20 atoms, 24 k-points): 7 s (bands at 27 k-points) and 12 s (bands at 47 k-points) on 16 vCPUs (AMD EPYC).", "r²SCAN single point with band energies (20 atoms, 24 k-points, bands at 17 k-points): 15 s on 4 vCPUs (AMD EPYC).", "r²SCAN+SOC single point with band energies, 7 runs (20 atoms, 24 k-points): from 22 s (bands at 18 k-points) to 2.1 min (bands at 70 k-points) on 16 vCPUs (Intel Xeon), summing to 7.2 min.", "Gaussian-process model of a hybrid's correction to the bands, 3 runs: 1 s each on 4 vCPUs (AMD EPYC), summing to 3 s.", "HSE06+SOC single point with band energies, 3 runs (20 atoms, 12 k-points, light settings): from 69 s (bands at 9 k-points) to 2.0 min (bands at 12 k-points) on 32 vCPUs (Intel Xeon), summing to 4.9 min.", "BoltzTraP2, band interpolation and Boltzmann transport (20 atoms, 8 bands, 321 irreducible k-points): 4 s on 4 vCPUs (AMD EPYC).", "BoltzTraP2, band interpolation and search for valleys (20 atoms, 8 bands, 321 irreducible k-points): 3 s on 4 vCPUs (AMD EPYC).", "Together these used 4.7 vCPU-hours."]}}